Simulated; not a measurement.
{"formula": "MgCo", "space_group": "Fd-3m", "property": "magnetocrystalline anisotropy and orbital moments", "method": {"name": "r²SCAN with spin–orbit coupling, by second variation with a local stand-in for r²SCAN's exchange–correlation kernel in the spins' response", "program": "dft", "known_error": "We haven't tested its orbital moments against measurements."}, "notes": ["Orbital moments are means over a site's atoms, within atomic spheres, in second variation, and positive where parallel to the atom's spin.", "The finest k-mesh has 125 points, with 199 empty bands and a smearing of 0.1 eV.", "An element's sites are numbered as they come in the structure.", "The remaining notes are on the crystal's structure and ground state.", "r²SCAN puts the magnetic metals Cr, Fe and Co too low in energy beside many of their compounds, so one that has been made can seem unstable, most of all where that element is among its competing phases.", "r²SCAN can give a metal moments that are too large, or that the real one lacks, and can choose the wrong order."], "structure": {"origin_choice": 2, "cell": {"a": 11.351}, "sites": [["Mg", "48f", 0.4256, 0.125, 0.125], ["Co", "16c", 0, 0, 0], ["Co", "32e", 0.2016, 0.2016, 0.2016]], "relaxed_in": "r²SCAN", "starting_structure": "a calculated one from the Materials Project"}, "values": {"anisotropy_constant_MJ_per_m3": null, "spin_magnetisation_T": 0.61, "orbital_moments_μB": {"spins along a": {"Co1": 0.075, "Co2": 0.104}}}, "ground_state": {"method": "r²SCAN", "program": "dft", "energy_above_hull_meV_per_atom": 42, "magnetic_order": "ferromagnetic"}, "notes_on_the_results": {"notes": ["Spin–orbit coupling is added to the collinear state by second variation. In r²SCAN the spin moments within atomic spheres are Mg −0.06, Co1 2.00, Co2 1.71 μB.", "The crystal and its order are cubic, so to second order in the coupling no direction is favoured. The fourth-order constant that is left isn't calculated. In a metal it is usually some hundredths of a MJ/m³, but can be much more where an atom has a large orbital moment."]}, "run_times": {"this_property": ["r²SCAN single point with force-theorem magnetic anisotropy (24 atoms, 5×5×5 k-mesh, spin-polarised): 59 s on 16 vCPUs (AMD EPYC)."]}}